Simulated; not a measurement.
{"series": "Atoms on a site of Se, in monolayer SnSe₂", "what_changes": "what is put in", "about": "These values are gathered from the members' own records, and the series may have further members that aren't given here. A pair of members is compared in the methods that have both. The methods disagree on it if two put it in opposite orders, each by more than any stated margin, and it's otherwise too close to tell if one is within that margin. Signs are counted likewise. A percentage is null where the mean size is within the margin. Agreement between methods doesn't show that they're right.", "quantities": [{"quantity": "the neutral defect's formation energy, with every element from its own phase, in eV", "methods_and_checks": ["Plane-wave DFT, of single defects or pairs in free-standing monolayers, in cells of 72 to 252 sites at Γ, with no spin–orbit coupling. Each charge's lowest shape and spin was searched for, and charged cells are corrected to a lone defect. HSE06, r²SCAN+rVV10 and rev-vdW-DF2 are relaxed on their own lattices. The screened hybrid, whose exact exchange follows the sheet's screening, is a single point on HSE06's structure. X_Y is X on a site of Y, v a vacancy, ad an adatom and i an interstitial. The levels missed their lab check, by about 15% of the gap against 12 that were measured on substrates, and ordered those no better than chance. HSE06's type of doping was right in 24 of 26 cases. No formation energy was checked against a measurement."], "members": [{"member": "v_Se", "HSE06": 1.42, "r²SCAN+rVV10": 1.59, "rev-vdW-DF2": 1.0}, {"member": "H_Se", "note": "A carrier spreads over the cell, so this value depends on the cell's size. In r²SCAN+rVV10 it moves by +0.24 eV from Γ to the zone's boundary.", "HSE06": 1.72, "r²SCAN+rVV10": 1.68, "rev-vdW-DF2": 1.26}, {"member": "B_Se", "note": "Its atoms didn't stay as named."}, {"member": "C_Se", "note": "The defect overlaps its images, so this value depends on the cell's size. In r²SCAN+rVV10 it moves by +0.17 eV from Γ to the zone's boundary. At the charge 0 the same atoms were 0.3 eV lower as another defect, in HSE06, which isn't counted.", "HSE06": 4.6, "r²SCAN+rVV10": 4.58, "rev-vdW-DF2": 3.88}, {"member": "N_Se", "HSE06": 3.05, "r²SCAN+rVV10": 2.7, "rev-vdW-DF2": 2.7}, {"member": "O_Se", "HSE06": -1.09, "r²SCAN+rVV10": -1.42, "rev-vdW-DF2": -1.45}, {"member": "F_Se", "note": "A carrier spreads over the cell, so this value depends on the cell's size. In r²SCAN+rVV10 it moves by +0.21 eV from Γ to the zone's boundary.", "HSE06": -2.17, "r²SCAN+rVV10": -2.47, "rev-vdW-DF2": -2.66}, {"member": "Al_Se", "note": "The defect overlaps its images, so this value depends on the cell's size. In r²SCAN+rVV10 it moves by +0.18 eV from Γ to the zone's boundary. At the charge 0 the same atoms were 1.2 eV lower as another defect, in HSE06, which isn't counted. The defect bends or strains the whole cell, so its energies depend on the cell's size, and a substrate would change them.", "HSE06": 1.58, "r²SCAN+rVV10": 1.91, "rev-vdW-DF2": 0.96}, {"member": "Si_Se", "note": "At the charge 0 the same atoms were 0.5 eV lower as another defect, in HSE06, which isn't counted.", "HSE06": 2.43}, {"member": "P_Se", "HSE06": 2.1, "r²SCAN+rVV10": 2.09, "rev-vdW-DF2": 1.94}, {"member": "S_Se", "HSE06": -0.05, "r²SCAN+rVV10": -0.11, "rev-vdW-DF2": -0.13}, {"member": "Cl_Se", "note": "A carrier spreads over the cell, so this value depends on the cell's size. In r²SCAN+rVV10 it moves by +0.20 eV from Γ to the zone's boundary.", "HSE06": -0.5, "r²SCAN+rVV10": -0.88, "rev-vdW-DF2": -1.11}, {"member": "Ti_Se", "note": "The defect overlaps its images, so this value depends on the cell's size. In r²SCAN+rVV10 it moves by +0.13 eV from Γ to the zone's boundary. At the charge 0 the same atoms were 2.3 eV lower as another defect, in HSE06, which isn't counted.", "HSE06": 0.93, "r²SCAN+rVV10": 1.42}, {"member": "Co_Se", "note": "Its reservoir is a metal that HSE06 suits poorly. At the charge 0, r²SCAN+rVV10 has another shape or spin than HSE06, and rev-vdW-DF2 starts from that. At the charge 0 the same atoms were 1.0 eV lower as another defect, in HSE06, which isn't counted. The defect bends or strains the whole cell, so its energies depend on the cell's size, and a substrate would change them.", "HSE06": 2.1, "r²SCAN+rVV10": 2.93}, {"member": "Ni_Se", "note": "Its reservoir is a metal that HSE06 suits poorly. A carrier spreads over the cell, so this value depends on the cell's size. In r²SCAN+rVV10 it moves by +0.08 eV from Γ to the zone's boundary. At the charge 0, r²SCAN+rVV10 has another shape or spin than HSE06, and rev-vdW-DF2 starts from that. At the charge 0 the same atoms were 1.4 eV lower as another defect, in HSE06, which isn't counted.", "HSE06": 2.12, "r²SCAN+rVV10": 2.5, "rev-vdW-DF2": 1.85}, {"member": "Cu_Se", "note": "A carrier spreads over the cell, so this value depends on the cell's size. In r²SCAN+rVV10 it moves by +0.28 eV from Γ to the zone's boundary. At the charge 0 the same atoms were 0.8 eV lower as another defect, in HSE06, which isn't counted.", "HSE06": 2.29, "r²SCAN+rVV10": 2.7, "rev-vdW-DF2": 1.87}, {"member": "Ga_Se", "note": "A carrier spreads over the cell, so this value depends on the cell's size. In r²SCAN+rVV10 it moves by +0.26 eV from Γ to the zone's boundary. At the charge 0 the same atoms were 0.7 eV lower as another defect, in HSE06, which isn't counted.", "HSE06": 1.69, "r²SCAN+rVV10": 1.86, "rev-vdW-DF2": 0.91}, {"member": "Ge_Se", "note": "At the charge 0 the same atoms were 0.6 eV lower as another defect, in HSE06, which isn't counted.", "HSE06": 2.08, "r²SCAN+rVV10": 2.48, "rev-vdW-DF2": 1.47}, {"member": "As_Se", "HSE06": 1.94, "r²SCAN+rVV10": 1.93, "rev-vdW-DF2": 1.66}, {"member": "Y_Se", "note": "The defect overlaps its images, so this value depends on the cell's size. In r²SCAN+rVV10 it moves by +0.20 eV from Γ to the zone's boundary. In rev-vdW-DF2 a carrier spreads over the cell, unlike in HSE06. At the charge 0 the same atoms were 1.4 eV lower as another defect, in HSE06, which isn't counted.", "HSE06": -1.05, "r²SCAN+rVV10": -0.78, "rev-vdW-DF2": -1.42}, {"member": "Pd_Se", "note": "Its reservoir is a metal that HSE06 suits poorly. At the charge 0 the same atoms were 1.0 eV lower as another defect, in HSE06, which isn't counted.", "HSE06": 1.18, "r²SCAN+rVV10": 1.59, "rev-vdW-DF2": 1.24}, {"member": "Ag_Se", "note": "The defect overlaps its images, so this value depends on the cell's size. In r²SCAN+rVV10 it moves by +0.23 eV from Γ to the zone's boundary. In r²SCAN+rVV10 and rev-vdW-DF2 a carrier spreads over the cell, unlike in HSE06.", "HSE06": 2.16, "r²SCAN+rVV10": 2.32, "rev-vdW-DF2": 1.66}, {"member": "In_Se", "note": "The defect overlaps its images, so this value depends on the cell's size. In r²SCAN+rVV10 it moves by +0.26 eV from Γ to the zone's boundary. In r²SCAN+rVV10 and rev-vdW-DF2 a carrier spreads over the cell, unlike in HSE06.", "HSE06": 1.48, "r²SCAN+rVV10": 1.56, "rev-vdW-DF2": 0.76}, {"member": "Sn_Se", "note": "The defect overlaps its images, so this value depends on the cell's size. In r²SCAN+rVV10 it moves by +0.14 eV from Γ to the zone's boundary.", "HSE06": 1.21, "r²SCAN+rVV10": 1.36, "rev-vdW-DF2": 0.55}, {"member": "Sb_Se", "note": "A carrier spreads over the cell, so this value depends on the cell's size. In r²SCAN+rVV10 it moves by +0.28 eV from Γ to the zone's boundary.", "HSE06": 1.62, "r²SCAN+rVV10": 1.72, "rev-vdW-DF2": 0.87}, {"member": "Te_Se", "HSE06": 0.52, "r²SCAN+rVV10": 0.56, "rev-vdW-DF2": 0.48}, {"member": "I_Se", "note": "A carrier spreads over the cell, so this value depends on the cell's size. In r²SCAN+rVV10 it moves by +0.17 eV from Γ to the zone's boundary.", "HSE06": 0.39, "r²SCAN+rVV10": 0.31, "rev-vdW-DF2": -0.01}, {"member": "Pt_Se", "note": "Its reservoir is a metal that HSE06 suits poorly. At the charge 0, r²SCAN+rVV10 has another shape or spin than HSE06, and rev-vdW-DF2 starts from that.", "HSE06": 1.26, "r²SCAN+rVV10": 1.63, "rev-vdW-DF2": 1.35}, {"member": "Au_Se", "note": "A carrier spreads over the cell, so this value depends on the cell's size. In r²SCAN+rVV10 it moves by +0.26 eV from Γ to the zone's boundary.", "HSE06": 1.82, "r²SCAN+rVV10": 1.81, "rev-vdW-DF2": 1.2}, {"member": "Bi_Se", "note": "A carrier spreads over the cell, so this value depends on the cell's size. In r²SCAN+rVV10 it moves by +0.24 eV from Γ to the zone's boundary.", "HSE06": 1.6, "r²SCAN+rVV10": 1.66, "rev-vdW-DF2": 0.83}], "agreement": {"margin": 0.1, "all methods": {"on_each_member's_sign": {"agree": 26, "disagree": 0, "too_close_to_tell": 2}, "on_each_pair's_order": {"agree": 314, "disagree": 23, "too_close_to_tell": 41}}, "r²SCAN+rVV10 against HSE06": {"on_each_member's_sign": {"agree": 27, "disagree": 0, "too_close_to_tell": 1}, "on_each_pair's_order": {"agree": 329, "disagree": 3, "too_close_to_tell": 46}, "mean_difference": 0.115, "mean_absolute_difference_as_percent_of_the_mean_size": 14.0, "mean_absolute_difference_in_changes_between_members_as_percent_of_their_mean_size": 21.9}, "rev-vdW-DF2 against HSE06": {"on_each_member's_sign": {"agree": 24, "disagree": 0, "too_close_to_tell": 2}, "on_each_pair's_order": {"agree": 278, "disagree": 16, "too_close_to_tell": 31}, "mean_difference": -0.435, "mean_absolute_difference_as_percent_of_the_mean_size": 27.2, "mean_absolute_difference_in_changes_between_members_as_percent_of_their_mean_size": 19.6}}}, {"quantity": "the (+1/0) level, in eV above the middle of each method's own gap", "methods_and_checks": ["Plane-wave DFT, of single defects or pairs in free-standing monolayers, in cells of 72 to 252 sites at Γ, with no spin–orbit coupling. Each charge's lowest shape and spin was searched for, and charged cells are corrected to a lone defect. HSE06, r²SCAN+rVV10 and rev-vdW-DF2 are relaxed on their own lattices. The screened hybrid, whose exact exchange follows the sheet's screening, is a single point on HSE06's structure. X_Y is X on a site of Y, v a vacancy, ad an adatom and i an interstitial. The levels missed their lab check, by about 15% of the gap against 12 that were measured on substrates, and ordered those no better than chance. HSE06's type of doping was right in 24 of 26 cases. No formation energy was checked against a measurement."], "members": [{"member": "v_Se", "note": "HSE06's gap is 1.52 eV. In r²SCAN+rVV10, rev-vdW-DF2 and r²SCAN+rVV10 with spin–orbit coupling a carrier spreads over the cell, unlike in HSE06.", "HSE06": 0.08, "screened hybrid": 0.1, "r²SCAN+rVV10": 0.08, "rev-vdW-DF2": 0.02}, {"member": "H_Se", "note": "HSE06's gap is 1.52 eV. A carrier spreads over the cell, so this is a shallow, band-like level whose depth is mostly set by the cell's size, above all in the screened hybrid. In r²SCAN+rVV10 it moves by +0.19 eV from Γ to the zone's boundary.", "HSE06": 0.42, "screened hybrid": 0.45, "r²SCAN+rVV10": 0.23, "rev-vdW-DF2": 0.05}, {"member": "B_Se", "note": "Its atoms didn't stay as named."}, {"member": "C_Se", "note": "HSE06's gap is 1.52 eV. At the charge +1 the same atoms were 0.4 eV lower as another defect, in r²SCAN+rVV10's rough search, which isn't counted. At the charge 0 the same atoms were 0.3 eV lower as another defect, in HSE06, which isn't counted.", "HSE06": 0.21, "screened hybrid": 0.24, "r²SCAN+rVV10": 0.07}, {"member": "N_Se", "note": "HSE06's gap is 1.52 eV.", "HSE06": 0.13, "screened hybrid": -0.09, "r²SCAN+rVV10": -0.17, "rev-vdW-DF2": 0.31}, {"member": "O_Se", "note": "No such level was found in or near the gap."}, {"member": "F_Se", "note": "HSE06's gap is 1.52 eV. A carrier spreads over the cell, so this is a shallow, band-like level whose depth is mostly set by the cell's size, above all in the screened hybrid. In r²SCAN+rVV10 it moves by +0.18 eV from Γ to the zone's boundary.", "HSE06": 0.39, "screened hybrid": 0.42, "r²SCAN+rVV10": 0.21, "rev-vdW-DF2": 0.03}, {"member": "Al_Se", "note": "Its atoms didn't stay as named."}, {"member": "Si_Se", "note": "HSE06's gap is 1.52 eV. At the charge +1 the same atoms were 0.7 eV lower as another defect, in HSE06, which isn't counted. At the charge 0 the same atoms were 0.5 eV lower as another defect, in HSE06, which isn't counted.", "HSE06": 0.11, "screened hybrid": -0.01}, {"member": "P_Se", "note": "HSE06's gap is 1.52 eV. At the charge +1 the same atoms were 0.3 eV lower as another defect, in r²SCAN+rVV10's rough search, which isn't counted. In HSE06 the charge 0 is never the lowest (negative U).", "HSE06": 0.32, "screened hybrid": 0.12, "r²SCAN+rVV10": 0.06}, {"member": "S_Se", "note": "No such level was found in or near the gap."}, {"member": "Cl_Se", "note": "HSE06's gap is 1.52 eV. A carrier spreads over the cell, so this is a shallow, band-like level whose depth is mostly set by the cell's size, above all in the screened hybrid. In r²SCAN+rVV10 it moves by +0.17 eV from Γ to the zone's boundary.", "HSE06": 0.39, "screened hybrid": 0.43, "r²SCAN+rVV10": 0.22, "rev-vdW-DF2": 0.03}, {"member": "Ti_Se", "note": "HSE06's gap is 1.52 eV. At the charge +1, r²SCAN+rVV10 has another shape or spin than HSE06, and rev-vdW-DF2 starts from that. At the charge 0 the same atoms were 2.3 eV lower as another defect, in HSE06, which isn't counted.", "HSE06": 0.32, "screened hybrid": 0.28, "r²SCAN+rVV10": 0.29}, {"member": "Co_Se", "note": "HSE06's gap is 1.52 eV. At the charge 0, r²SCAN+rVV10 has another shape or spin than HSE06, and rev-vdW-DF2 starts from that. At the charge +1 the same atoms were 0.4 eV lower as another defect, in r²SCAN+rVV10, which isn't counted. At the charge 0 the same atoms were 1.0 eV lower as another defect, in HSE06, which isn't counted.", "HSE06": -0.02, "screened hybrid": 0.15}, {"member": "Ni_Se", "note": "HSE06's gap is 1.52 eV. A carrier spreads over the cell, so this is a shallow, band-like level whose depth is mostly set by the cell's size, above all in the screened hybrid. In r²SCAN+rVV10 it moves by +0.01 eV from Γ to the zone's boundary. At the charge 0, r²SCAN+rVV10 has another shape or spin than HSE06, and rev-vdW-DF2 starts from that. At the charge +1 the same atoms were 0.8 eV lower as another defect, in HSE06, which isn't counted. At the charge 0 the same atoms were 1.4 eV lower as another defect, in HSE06, which isn't counted.", "HSE06": 0.41, "screened hybrid": 0.44, "r²SCAN+rVV10": -0.04}, {"member": "Cu_Se", "note": "HSE06's gap is 1.52 eV. A carrier spreads over the cell, so this is a shallow, band-like level whose depth is mostly set by the cell's size, above all in the screened hybrid. In r²SCAN+rVV10 it moves by +0.20 eV from Γ to the zone's boundary. At the charge 0 the same atoms were 0.8 eV lower as another defect, in HSE06, which isn't counted.", "HSE06": 0.41, "screened hybrid": 0.43, "r²SCAN+rVV10": 0.22, "rev-vdW-DF2": 0.04}, {"member": "Ga_Se", "note": "HSE06's gap is 1.52 eV. A carrier spreads over the cell, so this is a shallow, band-like level whose depth is mostly set by the cell's size, above all in the screened hybrid. In r²SCAN+rVV10 it moves by +0.18 eV from Γ to the zone's boundary. At the charge +1 the same atoms were 0.7 eV lower as another defect, in HSE06, which isn't counted. At the charge 0 the same atoms were 0.7 eV lower as another defect, in HSE06, which isn't counted.", "HSE06": 0.41, "screened hybrid": 0.42, "r²SCAN+rVV10": 0.22, "rev-vdW-DF2": 0.04}, {"member": "Ge_Se", "note": "HSE06's gap is 1.52 eV. The defect overlaps its images, so this value depends on the cell's size. In r²SCAN+rVV10 it moves by -0.13 eV from Γ to the zone's boundary. In r²SCAN+rVV10, rev-vdW-DF2 and r²SCAN+rVV10 with spin–orbit coupling a carrier spreads over the cell, unlike in HSE06. At the charge +1, r²SCAN+rVV10 has another shape or spin than HSE06, and rev-vdW-DF2 starts from that. At the charge +1 the same atoms were 1.1 eV lower as another defect, in r²SCAN+rVV10's rough search, which isn't counted. At the charge 0 the same atoms were 0.6 eV lower as another defect, in HSE06, which isn't counted.", "HSE06": 0.01, "screened hybrid": 0.04, "r²SCAN+rVV10": 0.1, "rev-vdW-DF2": -0.11}, {"member": "As_Se", "note": "HSE06's gap is 1.52 eV. At the charge +1 the same atoms were 0.2 eV lower as another defect, in r²SCAN+rVV10, which isn't counted. In HSE06 the charge 0 is never the lowest (negative U).", "HSE06": 0.39, "screened hybrid": 0.18, "r²SCAN+rVV10": 0.11}, {"member": "Y_Se", "note": "HSE06's gap is 1.52 eV. In rev-vdW-DF2 a carrier spreads over the cell, unlike in HSE06. At the charge 0 the same atoms were 1.4 eV lower as another defect, in HSE06, which isn't counted.", "HSE06": 0.38, "screened hybrid": 0.37, "r²SCAN+rVV10": 0.25, "rev-vdW-DF2": 0.09}, {"member": "Pd_Se", "note": "HSE06's gap is 1.52 eV. At the charge +1 the same atoms were 1.0 eV lower as another defect, in r²SCAN+rVV10's rough search, which isn't counted. At the charge 0 the same atoms were 1.0 eV lower as another defect, in HSE06, which isn't counted. In HSE06 the charge +1 is never the lowest (negative U).", "HSE06": -0.39, "screened hybrid": -0.43, "r²SCAN+rVV10": -0.51, "rev-vdW-DF2": -0.49}, {"member": "Ag_Se", "note": "HSE06's gap is 1.52 eV. The defect overlaps its images, so this value depends on the cell's size. In r²SCAN+rVV10 it moves by +0.13 eV from Γ to the zone's boundary. In r²SCAN+rVV10, rev-vdW-DF2 and r²SCAN+rVV10 with spin–orbit coupling a carrier spreads over the cell, unlike in HSE06. At the charge +1, r²SCAN+rVV10 has another shape or spin than HSE06, and rev-vdW-DF2 starts from that.", "HSE06": 0.38, "screened hybrid": 0.32, "r²SCAN+rVV10": 0.23, "rev-vdW-DF2": 0.06}, {"member": "In_Se", "note": "HSE06's gap is 1.52 eV. The defect overlaps its images, so this value depends on the cell's size. In r²SCAN+rVV10 it moves by +0.19 eV from Γ to the zone's boundary. In r²SCAN+rVV10, rev-vdW-DF2 and r²SCAN+rVV10 with spin–orbit coupling a carrier spreads over the cell, unlike in HSE06.", "HSE06": 0.41, "screened hybrid": 0.35, "r²SCAN+rVV10": 0.22, "rev-vdW-DF2": 0.05}, {"member": "Sn_Se", "note": "HSE06's gap is 1.52 eV. In rev-vdW-DF2 a carrier spreads over the cell, unlike in HSE06.", "HSE06": 0.03, "screened hybrid": 0.07, "r²SCAN+rVV10": 0.02, "rev-vdW-DF2": -0.05}, {"member": "Sb_Se", "note": "HSE06's gap is 1.52 eV. A carrier spreads over the cell, so this is a shallow, band-like level whose depth is mostly set by the cell's size, above all in the screened hybrid. In r²SCAN+rVV10 it moves by +0.18 eV from Γ to the zone's boundary. In the screened hybrid the charge 0 is never the lowest (negative U).", "HSE06": 0.41, "screened hybrid": 0.44, "r²SCAN+rVV10": 0.22, "rev-vdW-DF2": 0.05}, {"member": "Te_Se", "note": "HSE06's gap is 1.52 eV. In HSE06 and the screened hybrid the perfect sheet's own level for trapped holes is deeper than this one or within 0.2 eV of it, so in this step the defect holds them little better, if at all. In HSE06 the charge +1 is never the lowest (negative U).", "HSE06": -0.81, "screened hybrid": -0.84, "r²SCAN+rVV10": -0.72}, {"member": "I_Se", "note": "HSE06's gap is 1.52 eV. A carrier spreads over the cell, so this is a shallow, band-like level whose depth is mostly set by the cell's size, above all in the screened hybrid. In r²SCAN+rVV10 it moves by +0.16 eV from Γ to the zone's boundary.", "HSE06": 0.39, "screened hybrid": 0.42, "r²SCAN+rVV10": 0.21, "rev-vdW-DF2": 0.03}, {"member": "Pt_Se", "note": "HSE06's gap is 1.52 eV. A carrier spreads over the cell at one of the two charges, so this value depends on the cell's size. In r²SCAN+rVV10 it moves by -0.14 eV from Γ to the zone's boundary. At the charge 0, r²SCAN+rVV10 has another shape or spin than HSE06, and rev-vdW-DF2 starts from that. In HSE06 the charge +1 is never the lowest (negative U).", "HSE06": -0.34, "screened hybrid": -0.57, "r²SCAN+rVV10": -0.6, "rev-vdW-DF2": 0.24}, {"member": "Au_Se", "note": "HSE06's gap is 1.52 eV. A carrier spreads over the cell, so this is a shallow, band-like level whose depth is mostly set by the cell's size, above all in the screened hybrid. In r²SCAN+rVV10 it moves by +0.16 eV from Γ to the zone's boundary.", "HSE06": 0.44, "screened hybrid": 0.47, "r²SCAN+rVV10": 0.26, "rev-vdW-DF2": 0.08}, {"member": "Bi_Se", "note": "HSE06's gap is 1.52 eV. A carrier spreads over the cell, so this is a shallow, band-like level whose depth is mostly set by the cell's size, above all in the screened hybrid. In r²SCAN+rVV10 it moves by +0.14 eV from Γ to the zone's boundary.", "HSE06": 0.41, "screened hybrid": 0.44, "r²SCAN+rVV10": 0.23, "rev-vdW-DF2": 0.05}], "agreement": {"margin": 0.1, "all methods": {"on_each_member's_sign": {"agree": 4, "disagree": 2, "too_close_to_tell": 20}, "on_each_pair's_order": {"agree": 119, "disagree": 40, "too_close_to_tell": 166}}, "screened hybrid against HSE06": {"on_each_member's_sign": {"agree": 20, "disagree": 0, "too_close_to_tell": 6}, "on_each_pair's_order": {"agree": 178, "disagree": 4, "too_close_to_tell": 143}, "mean_difference": -0.025, "mean_absolute_difference_as_percent_of_the_mean_size": 21.3, "mean_absolute_difference_in_changes_between_members_as_percent_of_their_mean_size": 33.4}, "r²SCAN+rVV10 against HSE06": {"on_each_member's_sign": {"agree": 17, "disagree": 1, "too_close_to_tell": 6}, "on_each_pair's_order": {"agree": 134, "disagree": 4, "too_close_to_tell": 138}, "mean_difference": -0.158, "mean_absolute_difference_as_percent_of_the_mean_size": 50.1, "mean_absolute_difference_in_changes_between_members_as_percent_of_their_mean_size": 43.6}, "rev-vdW-DF2 against HSE06": {"on_each_member's_sign": {"agree": 2, "disagree": 1, "too_close_to_tell": 15}, "on_each_pair's_order": {"agree": 32, "disagree": 27, "too_close_to_tell": 94}, "mean_difference": -0.213, "mean_absolute_difference_as_percent_of_the_mean_size": 92.1, "mean_absolute_difference_in_changes_between_members_as_percent_of_their_mean_size": 90.0}}}, {"quantity": "the (0/-1) level, in eV above the middle of each method's own gap", "methods_and_checks": ["Plane-wave DFT, of single defects or pairs in free-standing monolayers, in cells of 72 to 252 sites at Γ, with no spin–orbit coupling. Each charge's lowest shape and spin was searched for, and charged cells are corrected to a lone defect. HSE06, r²SCAN+rVV10 and rev-vdW-DF2 are relaxed on their own lattices. The screened hybrid, whose exact exchange follows the sheet's screening, is a single point on HSE06's structure. X_Y is X on a site of Y, v a vacancy, ad an adatom and i an interstitial. The levels missed their lab check, by about 15% of the gap against 12 that were measured on substrates, and ordered those no better than chance. HSE06's type of doping was right in 24 of 26 cases. No formation energy was checked against a measurement."], "members": [{"member": "v_Se", "note": "No such level was found in or near the gap."}, {"member": "H_Se", "note": "HSE06's gap is 1.52 eV. A carrier spreads over the cell at one of the two charges, so this value depends on the cell's size.", "HSE06": 0.84, "screened hybrid": 0.82}, {"member": "B_Se", "note": "Its atoms didn't stay as named."}, {"member": "C_Se", "note": "HSE06's gap is 1.52 eV. The defect overlaps its images, so this value depends on the cell's size. In r²SCAN+rVV10 it moves by -0.15 eV from Γ to the zone's boundary. At the charge 0 the same atoms were 0.3 eV lower as another defect, in HSE06, which isn't counted.", "HSE06": 0.81, "screened hybrid": 0.6, "r²SCAN+rVV10": 0.62, "rev-vdW-DF2": 1.23}, {"member": "N_Se", "note": "HSE06's gap is 1.52 eV.", "HSE06": 0.24, "screened hybrid": 0.27, "r²SCAN+rVV10": 0.21, "rev-vdW-DF2": 0.13}, {"member": "O_Se", "note": "No such level was found in or near the gap."}, {"member": "F_Se", "note": "HSE06's gap is 1.52 eV. A carrier spreads over the cell at one of the two charges, so this value depends on the cell's size.", "HSE06": 1.0, "screened hybrid": 0.98}, {"member": "Al_Se", "note": "HSE06's gap is 1.52 eV. At the charge 0 the same atoms were 1.2 eV lower as another defect, in HSE06, which isn't counted. At the charge -1 the same atoms were 0.8 eV lower as another defect, in r²SCAN+rVV10's rough search, which isn't counted.", "HSE06": 0.74, "screened hybrid": 0.77, "r²SCAN+rVV10": 0.72}, {"member": "Si_Se", "note": "HSE06's gap is 1.52 eV. At the charge -1 the carrier is lower when spread over the cell in HSE06, where a higher state that holds it is counted. At the charge 0 the same atoms were 0.5 eV lower as another defect, in HSE06, which isn't counted. In HSE06 the charge -1 is never the lowest (negative U).", "HSE06": 1.29, "screened hybrid": 1.12}, {"member": "P_Se", "note": "HSE06's gap is 1.52 eV. In HSE06 the charge 0 is never the lowest (negative U).", "HSE06": 0.07, "screened hybrid": 0.08, "r²SCAN+rVV10": 0.03, "rev-vdW-DF2": 0.0}, {"member": "S_Se", "note": "No such level was found in or near the gap."}, {"member": "Cl_Se", "note": "No such level was found in or near the gap."}, {"member": "Ti_Se", "note": "HSE06's gap is 1.52 eV. At the charge 0 the same atoms were 2.3 eV lower as another defect, in HSE06, which isn't counted. At the charge -1 the same atoms were 0.6 eV lower as another defect, in HSE06, which isn't counted.", "HSE06": 1.06, "screened hybrid": 0.99, "r²SCAN+rVV10": 0.81}, {"member": "Co_Se", "note": "HSE06's gap is 1.52 eV. At the charge 0, r²SCAN+rVV10 has another shape or spin than HSE06, and rev-vdW-DF2 starts from that. At the charge 0 the same atoms were 1.0 eV lower as another defect, in HSE06, which isn't counted. At the charge -1 the same atoms were 0.4 eV lower as another defect, in r²SCAN+rVV10's rough search, which isn't counted.", "HSE06": 0.72, "screened hybrid": 0.55, "r²SCAN+rVV10": 0.65}, {"member": "Ni_Se", "note": "HSE06's gap is 1.52 eV. A carrier spreads over the cell at one of the two charges, so this value depends on the cell's size. In r²SCAN+rVV10 it moves by +0.08 eV from Γ to the zone's boundary. At the charge 0, r²SCAN+rVV10 has another shape or spin than HSE06, and rev-vdW-DF2 starts from that. At the charge 0 the same atoms were 1.4 eV lower as another defect, in HSE06, which isn't counted.", "HSE06": 0.66, "screened hybrid": 0.51, "r²SCAN+rVV10": 0.75}, {"member": "Cu_Se", "note": "HSE06's gap is 1.52 eV. A carrier spreads over the cell at one of the two charges, so this value depends on the cell's size. In r²SCAN+rVV10 it moves by -0.07 eV from Γ to the zone's boundary. At the charge -1, r²SCAN+rVV10 has another shape or spin than HSE06, and rev-vdW-DF2 starts from that. At the charge 0 the same atoms were 0.8 eV lower as another defect, in HSE06, which isn't counted.", "HSE06": 0.79, "screened hybrid": 0.77, "r²SCAN+rVV10": 0.74}, {"member": "Ga_Se", "note": "HSE06's gap is 1.52 eV. A carrier spreads over the cell at one of the two charges, so this value depends on the cell's size. In r²SCAN+rVV10 it moves by -0.04 eV from Γ to the zone's boundary. At the charge 0 the same atoms were 0.7 eV lower as another defect, in HSE06, which isn't counted. At the charge -1 the same atoms were 0.7 eV lower as another defect, in r²SCAN+rVV10's rough search, which isn't counted.", "HSE06": 0.69, "screened hybrid": 0.65, "r²SCAN+rVV10": 0.7}, {"member": "Ge_Se", "note": "HSE06's gap is 1.52 eV. At the charge -1 the carrier is lower when spread over the cell in HSE06, where a higher state that holds it is counted. At the charge 0 the same atoms were 0.6 eV lower as another defect, in HSE06, which isn't counted. In HSE06 the charge -1 is never the lowest (negative U).", "HSE06": 1.2, "screened hybrid": 0.94, "r²SCAN+rVV10": 0.78, "rev-vdW-DF2": 1.26}, {"member": "As_Se", "note": "HSE06's gap is 1.52 eV. In HSE06 the charge 0 is never the lowest (negative U).", "HSE06": 0.04, "screened hybrid": 0.05, "r²SCAN+rVV10": 0.03, "rev-vdW-DF2": 0.13}, {"member": "Y_Se", "note": "HSE06's gap is 1.52 eV. At the charge 0 the same atoms were 1.4 eV lower as another defect, in HSE06, which isn't counted.", "HSE06": 0.81, "screened hybrid": 0.85, "r²SCAN+rVV10": 0.75}, {"member": "Pd_Se", "note": "HSE06's gap is 1.52 eV. At the charge 0 the same atoms were 1.0 eV lower as another defect, in HSE06, which isn't counted.", "HSE06": 1.05, "screened hybrid": 1.12}, {"member": "Ag_Se", "note": "HSE06's gap is 1.52 eV.", "HSE06": 0.77, "screened hybrid": 0.82}, {"member": "In_Se", "note": "HSE06's gap is 1.52 eV. In r²SCAN+rVV10 and r²SCAN+rVV10 with spin–orbit coupling a carrier spreads over the cell, unlike in HSE06.", "HSE06": 0.71, "screened hybrid": 0.73, "r²SCAN+rVV10": 0.7}, {"member": "Sn_Se", "note": "HSE06's gap is 1.52 eV.", "HSE06": 1.02, "screened hybrid": 0.99}, {"member": "Sb_Se", "note": "HSE06's gap is 1.52 eV. A carrier spreads over the cell at one of the two charges, so this value depends on the cell's size. In r²SCAN+rVV10 it moves by -0.30 eV from Γ to the zone's boundary. In the screened hybrid the charge 0 is never the lowest (negative U).", "HSE06": 0.64, "screened hybrid": 0.43, "r²SCAN+rVV10": 0.54, "rev-vdW-DF2": 1.1}, {"member": "Te_Se", "note": "No such level was found in or near the gap."}, {"member": "I_Se", "note": "No such level was found in or near the gap."}, {"member": "Pt_Se", "note": "No such level was found in or near the gap."}, {"member": "Au_Se", "note": "No such level was found in or near the gap."}, {"member": "Bi_Se", "note": "HSE06's gap is 1.52 eV. A carrier spreads over the cell at one of the two charges, so this value depends on the cell's size. In r²SCAN+rVV10 it moves by -0.12 eV from Γ to the zone's boundary.", "HSE06": 0.68, "screened hybrid": 0.64, "r²SCAN+rVV10": 0.67, "rev-vdW-DF2": 0.58}], "agreement": {"margin": 0.1, "all methods": {"on_each_member's_sign": {"agree": 19, "disagree": 0, "too_close_to_tell": 2}, "on_each_pair's_order": {"agree": 128, "disagree": 3, "too_close_to_tell": 79}}, "screened hybrid against HSE06": {"on_each_member's_sign": {"agree": 19, "disagree": 0, "too_close_to_tell": 2}, "on_each_pair's_order": {"agree": 145, "disagree": 1, "too_close_to_tell": 64}, "mean_difference": -0.0548, "mean_absolute_difference_as_percent_of_the_mean_size": 10.5, "mean_absolute_difference_in_changes_between_members_as_percent_of_their_mean_size": 31.4}, "r²SCAN+rVV10 against HSE06": {"on_each_member's_sign": {"agree": 13, "disagree": 0, "too_close_to_tell": 2}, "on_each_pair's_order": {"agree": 50, "disagree": 1, "too_close_to_tell": 54}, "mean_difference": -0.0773, "mean_absolute_difference_as_percent_of_the_mean_size": 13.8, "mean_absolute_difference_in_changes_between_members_as_percent_of_their_mean_size": 36.8}, "rev-vdW-DF2 against HSE06": {"on_each_member's_sign": {"agree": 5, "disagree": 0, "too_close_to_tell": 2}, "on_each_pair's_order": {"agree": 17, "disagree": 0, "too_close_to_tell": 4}, "mean_difference": 0.107, "mean_absolute_difference_as_percent_of_the_mean_size": 35.6, "mean_absolute_difference_in_changes_between_members_as_percent_of_their_mean_size": 53.9}}}]}